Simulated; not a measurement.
{"formula": "AcZnGeI", "space_group": "R-3m", "property": "refractive index and optical absorption", "method": {"name": "r²SCAN+rVV10 by independent particles, moved to HSE06's gap, without excitons, local fields, phonons or spin–orbit coupling", "program": "dft", "known_error": "In our tests on 54 crystals with direct gaps over 1.2 eV, it missed the refractive index measured below the gap by 3% on average, while Abbe numbers were about a quarter too high, and absorption near the edge was often only half the measured."}, "notes": ["Local fields would lower the index and the absorption most for light polarised perpendicular to its layers. In our tests on four layered semiconductors, that index less the one within the layers was 0.2 to 0.6 too high, so a large birefringence may be half the real one, and a small one many times too small or of the wrong sign. If p, d or f levels of I form a band edge, spin–orbit coupling mixes them, which can brighten a weak or forbidden transition, though not one that parity forbids, and can shrink the spread between polarisations.", "Coordinates of k are in the reciprocal axes of the conventional cell."], "caution": "The crystal's structure or ground state is in some doubt; see the notes after the results.", "values": {"refractive_index_at_long_wavelengths": 3.33, "electronic_permittivity": 11.1, "refractive_index_at_589_nm": 4.42, "refractive_index_at_589_nm_by_polarisation": {"across c": 4.3, "along c": 4.69}, "birefringence_at_long_wavelengths": 0.177, "birefringence_at_589_nm": 0.39, "abbe_number": null, "onset_of_direct_absorption_at_1_per_μm_eV": 1.41, "onset_above_band_gap_eV": 0.54, "onset_of_direct_absorption_at_10_per_μm_eV": 1.95, "direct_absorption_at_589_nm_per_μm": 28, "efficiency_of_an_ideal_solar_cell_0.5_μm_thick_by_direct_absorption_percent": 17.3}, "structure": {"cell": {"a": 4.426, "c": 43.903}, "sites": [["Ac", "6c", 0, 0, 0.0768], ["Zn", "6c", 0, 0, 0.3109], ["Ge", "6c", 0, 0, 0.3701], ["I", "6c", 0, 0, 0.2054]], "relaxed_in": "r²SCAN+rVV10", "starting_structure": "a calculated one from the Alexandria database"}, "ground_state": {"method": "r²SCAN+rVV10", "program": "dft", "energy_above_hull_meV_per_atom": 69, "magnetic_order": "none"}, "notes_on_the_results": {"notes": ["Every transition is moved up by 0.37 eV, which makes the least direct gap 0.98 eV, as in HSE06. The band gap in HSE06 is 0.87 eV, and without phonons nothing is absorbed between the two.", "The transition across r²SCAN+rVV10's least direct gap, at the zone-boundary point k = (0, 0, 1.5), is forbidden or nearly so: its Kane energy 2|p|²/m is under 0.01 eV. The first transition at that point whose mean Kane energy is 1 eV or more lies 0.61 eV higher.", "Direct absorption that is under 1 per μm, but can still matter in a thick piece, begins at the least direct gap of 0.98 eV.", "Some polarisation reaches 1 per μm at 1.40 eV, and at 1.91 eV all of them do, a spread of 0.51 eV. By axis, it is first reached at 1.40 eV across c and 1.91 eV along c.", "Up to 8 eV, the mean ε₂, smoothed by 0.1 eV, has a peak of 18 at 3.1 eV.", "Light of 589 nm lies above the direct gap, so the index there is the real part of a complex one, which we haven't tested and which can change fast with the wavelength. The mean index doesn't rise from 656 nm to 486, where it is 4.23 and 3.73, so it has no Abbe number.", "Sunlight (AM1.5G) offers 52.1 mA/cm² above the band gap of 0.87 eV, of which a film 500 nm thick on a mirror, with no reflection at its front, absorbs 33.1 by direct transitions. With only the radiative loss of a perfect absorber with that gap, a film's efficiency would be 17.3%.", "Spin–orbit coupling, which is left out, narrows the band gap by 0.06 eV, but hardly changes the least direct one.", "The onsets share the error of HSE06's gap. In our tests on 27 semiconductors to which it gave under 1 eV, HSE06 missed the measured gap by 0.2 eV on average.", "The remaining notes are on the crystal's structure and ground state.", "At its size, the gap in r²SCAN+rVV10 is typically 20 to 40% too narrow, by our tests, and can be under half the real one."]}, "run_times": {"this_property": ["HSE06 single point with band energies (8 atoms, 100 k-points, bands at 3 k-points): 64 s on 32 vCPUs (Intel Xeon).", "r²SCAN+rVV10 single point with independent-particle optics, 2 runs (8 atoms, 128 k-points): 67 s (1 k-point for the optics, 38 empty bands) and 24 min (68 empty bands, k·p interpolation between the k-points) on 4 vCPUs (Intel Xeon).", "Together these used 2.2 vCPU-hours."]}}